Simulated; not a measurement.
{"formula": "ZrFe2BC", "space_group": "Cmcm", "property": "electric field gradients and quadrupole couplings", "method": {"name": "r²SCAN", "program": "dft", "known_error": "In our tests on 74 crystals, none a known magnet or with a U, 83 quadrupole couplings lay typically 10% from the measured ones, but small ones can be far off, and in four salts with nearly degenerate d orbitals Fe's Mössbauer splittings were mostly 1.6 to 3 times too large."}, "notes": ["The gradients are for atoms at rest. Vzz is the tensor's principal value of largest size. A coupling is the size of eQVzz/h, for the isotope's tabulated quadrupole moment Q (Stone, IAEA, INDC(NDS)-0833, 2021).", "The gradients are those of the magnetic state, whose order, uneven filling of the orbitals or slight distortion can give a site a gradient or an asymmetry that the structure's symmetry forbids. Where it makes a site's atoms differ, the largest is given. An NQR line leaves out the hyperfine field of that order, which would split it.", "The remaining notes are on the crystal's structure and ground state.", "r²SCAN puts the magnetic metals Cr, Fe and Co too low in energy beside many of their compounds, so one that has been made can seem unstable, most of all where that element is among its competing phases.", "r²SCAN can give a metal moments that are too large, or that the real one lacks, and can choose the wrong order."], "caution": "Some of these results are doubtful; see the notes after them.", "structure": {"cell": {"a": 3.291, "b": 10.106, "c": 6.595}, "sites": [["Zr", "4c", 0, 0.4587, 0.25], ["Fe", "8f", 0, 0.1771, 0.0639], ["B", "4c", 0, 0.7372, 0.25], ["C", "4a", 0, 0, 0]], "relaxed_in": "r²SCAN", "starting_structure": "a calculated one from the Alexandria database"}, "values": {"sites": {"Zr": {"Vzz_1e21_V_per_m2": 7.02, "asymmetry": 0.17, "isotope": "91Zr", "quadrupole_coupling_size_MHz": 29.9, "highest_NQR_line_MHz": 8.91}, "Fe": {"Vzz_1e21_V_per_m2": 2.92, "asymmetry": 0.45}, "B": {"Vzz_1e21_V_per_m2": 0.83, "asymmetry": 0.07, "Vzz_axis": "along b", "isotope": "11B", "quadrupole_coupling_size_MHz": 0.811, "highest_NQR_line_MHz": 0.406}, "C": {"Vzz_1e21_V_per_m2": -1.14, "asymmetry": 0.79}}}, "ground_state": {"method": "r²SCAN", "program": "dft", "energy_above_hull_meV_per_atom": 149, "magnetic_order": "antiferromagnetic"}, "notes_on_the_results": {"notes": ["By Löwdin's projections, B's p orbital along the axis of Vzz holds 0.88 electrons, and the two across it 0.99 each on average. These counts move charge from anions to cations, so they compare only between sites with like neighbours, and to about 0.03 electron. In our tests an imbalance of under 0.2 electron followed the gradient poorly.", "At Zr, Fe and C, a coarser mesh of k-points may change the gradient by up to a quarter, or by 0.04 × 10²¹ V/m² where it is small.", "The remaining notes are on the crystal's structure and ground state.", "Against the structure on which the magnetic orders were first compared, the lowest one's relaxation strains the crystal by up to 1.9%."]}, "run_times": {"this_property": ["r²SCAN single point with electric field gradients, 2 runs (20 atoms, spin-polarised): 35 s (384 k-points) and 4.5 min (880 k-points) on 16 vCPUs.", "r²SCAN single point (20 atoms, 384 k-points, spin-polarised): 93 s on 16 vCPUs (Intel Xeon).", "Together these used 1.8 vCPU-hours."]}}